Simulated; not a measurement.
{"formula": "ZrSnO4", "space_group": "C2/c", "property": "relaxed structure and formation energy", "method": {"name": "r²SCAN", "program": "dft", "known_error": "On oxides and halides in our tests, it missed measured formation enthalpies by 0.07 eV per atom and volumes by 1% on average. Its competing phases and elements may have used any of our builds. Put on one zero, their energies agreed within 0.13 meV per atom in nine of ten, but about one magnetic run in fifty ended in another state."}, "notes": ["A learned potential took the relaxation's first steps, and DFT finished it. No distortion of lower symmetry was looked for, except any that an order of spins or orbitals brings, so the crystal may be unstable against one.", "The values with spin–orbit coupling rest on a further run, with no atom moved. All the others leave it out.", "The hull is built from a list of measured and predicted phases of these elements, in the same method. Most of those were relaxed by a learned potential and then loosely by DFT, which in a few left the potential's cell as it was.", "In our tests the cohesive energies of 22 transition metals missed by 0.4 eV per atom on average, and a compound carries its elements' errors in proportion.", "A label such as O1 counts that element's sites, in the structure's order.", "The formation energy is relative to ω-Zr (lower in r²SCAN than its usual form), grey Sn and O₂ molecules.", "The gap in r²SCAN is typically 20 to 30% too narrow, by our tests."], "values": {"formation_energy_eV_per_atom": -2.739, "energy_above_hull_meV_per_atom": 67, "cohesive_energy_eV_per_atom": 6.12, "band_gap_eV": 4.04, "gap_is_direct": false, "least_direct_gap_eV": 4.17, "density_g_per_cm3": 6.61, "volume_Å3_per_atom": 11.47, "magnetic_order": "none", "formation_energy_with_spin_orbit_eV_per_atom": -2.735, "band_gap_with_spin_orbit_eV": 4.04, "least_direct_gap_with_spin_orbit_eV": 4.17, "dimensions_of_bonding": 3, "is_polar": false, "nearest_neighbours_Å": {"Sn–O": 1.99, "Zr–O": 2.1}, "neighbours": {"Zr": "8 O at 2.10 to 2.45 Å", "Sn": "6 O (2 at 1.99, 2 at 2.05 and 2 at 2.21 Å)", "O1": "1 Sn at 1.99 Å and 2 Zr at 2.10 and 2.22 Å", "O2": "2 Sn at 2.05 and 2.21 Å and 2 Zr at 2.18 and 2.45 Å"}, "shortest_distances_of_other_pairs_Å": {"Sn–Sn": 3.27, "Zr–Sn": 3.45, "Zr–Zr": 3.52}, "lowest_mixture_of_other_formulas": [{"formula": "SnO2", "space_group": "P4_2/mnm", "share_of_atoms": 0.5, "formation_energy_eV_per_atom": -1.869, "structure_is_from": "the Materials Project"}, {"formula": "ZrO2", "space_group": "P2_1/c", "share_of_atoms": 0.5, "formation_energy_eV_per_atom": -3.742, "structure_is_from": "the Materials Project"}], "energy_above_that_mixture_meV_per_atom": 67}, "structure": {"cell": {"a": 6.844, "b": 10.61, "c": 5.061, "beta": 131.5}, "sites": [["Zr", "4e", 0, 0.1366, 0.25], ["Sn", "4e", 0, 0.5978, 0.25], ["O", "8f", 0.1783, 0.2851, 0.6601], ["O", "8f", 0.2432, 0.031, 0.7441]], "relaxed_in": "r²SCAN", "before_relaxation": {"source": "a calculated one from the Alexandria database", "space_group": "C2/c", "cell": {"a": 6.93, "b": 10.746, "c": 5.123, "beta": 131.55}, "sites": [["Zr", "4e", 0, 0.1361, 0.25], ["Sn", "4e", 0, 0.5983, 0.25], ["O", "8f", 0.179, 0.2847, 0.6603], ["O", "8f", 0.2415, 0.0304, 0.7448]]}}, "notes_on_the_results": {"notes": ["Through its 8 O, Zr shares edges with 4 Zr and 4 Sn, and corners with 4 Sn. Through its 6 O, Sn shares edges with 4 Zr and 2 Sn, and corners with 4 Zr.", "Another structure of this formula, one from Alexandria in space group Cmmm, lies 26 meV per atom below the crystal. That structure has a formation energy of −2.764 eV per atom and 12.5 Å³ per atom, and is listed with 6 atoms in its primitive cell. On its own mesh of k-points, that structure's gap is 2.8 eV in r²SCAN.", "No moments survive from a start with parallel spins.", "The band gap is indirect, from a point near k = (0, 1, 0.07) to Γ. The least direct gap lies at a point near k = (0.03, 1, 0.03). Here k is in the reciprocal axes of the conventional cell."]}, "run_times": {"relaxation_and_ground_state": ["The learned potential PET-MAD, first guess at the structure, which DFT may not use (12 atoms): 11 s on 4 vCPUs (Intel Xeon).", "r²SCAN single point, 3 runs (12 atoms): from 8 s (45 k-points) to 21 s (288 k-points) on 4 vCPUs (AMD EPYC), summing to 40 s.", "r²SCAN relaxation (12 atoms, 75 k-points, 6 steps): 16 s on 4 vCPUs (AMD EPYC).", "r²SCAN single point with band energies (12 atoms, 75 k-points, bands at 143 k-points): 9 s on 16 vCPUs (AMD EPYC).", "r²SCAN single point with band energies, 2 runs (12 atoms, 75 k-points): 11 s (bands at 21 k-points) and 11 s (bands at 15 k-points) on 4 vCPUs (AMD EPYC).", "r²SCAN+SOC single point with band energies (12 atoms, 45 k-points, bands at 12 k-points): 7 s on 16 vCPUs (AMD EPYC).", "Together these used 10 vCPU-minutes."]}}